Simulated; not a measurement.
{"formula": "MnRuIr4", "space_group": "Pmmm", "property": "electric field gradients and quadrupole couplings", "method": {"name": "r²SCAN", "program": "dft", "known_error": "In our tests on 74 crystals, none a known magnet or with a U, 83 quadrupole couplings lay typically 10% from the measured ones, but small ones can be far off, and in four salts with nearly degenerate d orbitals Fe's Mössbauer splittings were mostly 1.6 to 3 times too large."}, "notes": ["Spin–orbit coupling is left out, which can move the gradients at and beside Ir. In our tests it moved some heavy elements' by next to nothing, and Bi's in Bi₂Se₃ by over half.", "The gradients are those of the magnetic state, whose order, uneven filling of the orbitals or slight distortion can give a site a gradient or an asymmetry that the structure's symmetry forbids. An NQR line leaves out the hyperfine field of that order, which would split it.", "The remaining notes are on the crystal's structure and ground state.", "r²SCAN can give a metal moments that are too large, or that the real one lacks, and can choose the wrong order."], "caution": "Some of these results are doubtful; see the notes after them.", "values": {"sites": null}, "structure": {"cell": {"a": 2.707, "b": 3.799, "c": 8.108}, "sites": [["Mn", "1a", 0, 0, 0], ["Ru", "1h", 0.5, 0.5, 0.5], ["Ir", "2q", 0, 0, 0.3346], ["Ir", "2t", 0.5, 0.5, 0.1638]], "relaxed_in": "r²SCAN", "starting_structure": "a calculated one from the Alexandria database"}, "ground_state": {"method": "r²SCAN", "program": "dft", "energy_above_hull_meV_per_atom": 52, "magnetic_order": "antiferromagnetic"}, "notes_on_the_results": {"notes": ["The gradients are for atoms at rest. Vzz is the tensor's principal value of largest size, in 10²¹ V/m², and η its asymmetry. C_Q is the size of eQVzz/h, for ¹⁹¹Ir, which has spin 3/2 and Q = +816 mb (Stone, IAEA, INDC(NDS)-0833, 2021). A site's number counts its element's sites in the structure's order. None is given as a value, since a gradient at Ir didn't settle.", "The gradient at Ir1 didn't settle, since its Vzz of about −0.15 changes by 0.29 on a coarser mesh of k-points.", "At Ir2, Vzz = −4.31 along a (towards a neighbouring Ir) and η = 0.68, so ¹⁹¹Ir has C_Q = 85.1 MHz and its NQR line at 45.7 MHz.", "By Löwdin's projections, Ir2's d orbitals hold 7.94 electrons, and dxy + dx²−y² − (dxz + dyz)/2 − dz² is +0.02, with z along the axis of Vzz. These counts move charge from anions to cations, so they compare only between sites with like neighbours, and to about 0.03 electron. A positive imbalance makes Vzz more positive, but uneven p orbitals, which aren't counted, often outweigh it.", "Vzz at other sites: Mn +2.10, Ru +2.16.", "At another element's site that isn't called unsure, a coarser mesh of k-points may change the gradient by up to a quarter, or by 0.04 × 10²¹ V/m² where it is small."]}, "run_times": {"this_property": ["r²SCAN single point with electric field gradients, 2 runs (12 atoms, spin-polarised, 800 eV cutoff): 1.9 min (486 k-points) and 3.8 min (1,056 k-points) on 16 vCPUs (Intel Xeon).", "r²SCAN single point (12 atoms, 560 k-points, spin-polarised): 49 s on 16 vCPUs (Intel Xeon).", "Together these used 1.7 vCPU-hours."]}}